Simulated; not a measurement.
{"formula": "ZnGaVO4", "space_group": "C2/m", "property": "infrared spectrum", "method": {"name": "r²SCAN+U (U = 1 eV on V), from the harmonic vibrations at Γ and the Born charges, with those charges from Berry phases, and with the electronic permittivity in HSE06", "program": "dft", "known_error": "In our tests of r²SCAN on 200 measured infrared and Raman lines of 41 crystals, half of the frequencies were within 1.6% and nine in ten within 7%, soft ones worst, but no intensity was compared with a measurement; none of those tests was on a magnet."}, "notes": ["In our tests HSE06's electronic permittivity was 5% below the measured one in MnO, and 7 to 25% below PBEsol+U's in four oxides.", "By symmetry, the optical modes are 9Ag + 6Bg, seen in Raman spectra alone; and 10Au + 14Bu, seen in infrared spectra alone.", "Only a few kinds of bond are examined in naming a mode's motion, so it may also stretch others.", "The lines are at their harmonic, transverse frequencies. Stability away from Γ wasn't calculated. Intensities are areas, averaged over directions and for a mole of the formula as it's written. A relative one has the largest as 100, and is null where symmetry forbids the line. Brackets give the direction of the field that is absorbed. Only the main shares of the kinetic energy are given.", "The remaining notes are on the crystal's structure and ground state.", "In our tests on oxides, the gap in r²SCAN with a U missed measured ones by 0.5 eV on average, and was about as often too wide as too narrow.", "r²SCAN+U can choose the wrong magnetic order, or give one to a crystal that really has none.", "With a U, an order of the d orbitals can distort a crystal far more than it really does."], "values": {"infrared_active_lines": 24, "strongest_line_cm-1": 403, "its_intensity_km_per_mol": 1203, "total_intensity_km_per_mol": 4728, "highest_polar_longitudinal_frequency_cm-1": 703, "lines": [{"frequency_cm-1": 131, "symmetry": "Bg", "relative_intensity": null, "raman_active": true, "kinetic_energy": "O 62%, Zn 38%"}, {"frequency_cm-1": 140, "symmetry": "Bu (⊥ b)", "relative_intensity": 0, "raman_active": false, "kinetic_energy": "Ga 76%, V 17%"}, {"frequency_cm-1": 145, "symmetry": "Au (∥ b)", "relative_intensity": 0, "raman_active": false, "kinetic_energy": "Ga 64%, V 27%"}, {"frequency_cm-1": 168, "symmetry": "Bu (⊥ b)", "relative_intensity": 1, "raman_active": false, "kinetic_energy": "Zn 54%, Ga 38%"}, {"frequency_cm-1": 175, "symmetry": "Au (∥ b)", "relative_intensity": 2, "raman_active": false, "kinetic_energy": "V 55%, Ga 16%, O 16%"}, {"frequency_cm-1": 177, "symmetry": "Ag", "relative_intensity": null, "raman_active": true, "kinetic_energy": "Zn 95%"}, {"frequency_cm-1": 178, "symmetry": "Bu (⊥ b)", "relative_intensity": 1, "raman_active": false, "kinetic_energy": "Zn 57%, Ga 23%"}, {"frequency_cm-1": 181, "symmetry": "Ag", "relative_intensity": null, "raman_active": true, "kinetic_energy": "Zn 95%"}, {"frequency_cm-1": 186, "symmetry": "Au (∥ b)", "relative_intensity": 2, "raman_active": false, "kinetic_energy": "Zn 46%, V 28%"}, {"frequency_cm-1": 206, "symmetry": "Bg", "relative_intensity": null, "raman_active": true, "kinetic_energy": "Zn 57%, O 43%"}, {"frequency_cm-1": 240, "symmetry": "Bu (⊥ b)", "relative_intensity": 6, "raman_active": false, "kinetic_energy": "Ga 62%, V 32%"}, {"frequency_cm-1": 244, "symmetry": "Au (∥ b)", "relative_intensity": 0, "raman_active": false, "kinetic_energy": "V 63%, Ga 32%"}, {"frequency_cm-1": 313, "symmetry": "Bu (⊥ b)", "relative_intensity": 26, "raman_active": false, "kinetic_energy": "Ga 41%, O 24%, V 19%"}, {"frequency_cm-1": 329, "symmetry": "Ag", "relative_intensity": null, "raman_active": true, "kinetic_energy": "O 98%", "motion": "stretches Ga–O"}, {"frequency_cm-1": 329, "symmetry": "Bg", "relative_intensity": null, "raman_active": true, "kinetic_energy": "O 100%", "motion": "stretches Ga–O"}, {"frequency_cm-1": 343, "symmetry": "Bu (⊥ b)", "relative_intensity": 23, "raman_active": false, "kinetic_energy": "Ga 54%, V 17%"}, {"frequency_cm-1": 348, "symmetry": "Au (∥ b)", "relative_intensity": 0, "raman_active": false, "kinetic_energy": "Ga 34%, V 30%, O 23%"}, {"frequency_cm-1": 372, "symmetry": "Ag", "relative_intensity": null, "raman_active": true, "kinetic_energy": "O 99%", "motion": "stretches Ga–O"}, {"frequency_cm-1": 397, "symmetry": "Bu (⊥ b)", "relative_intensity": 25, "raman_active": false, "kinetic_energy": "O 68%, V 21%", "motion": "stretches Ga–O"}, {"frequency_cm-1": 403, "symmetry": "Au (∥ b)", "relative_intensity": 100, "raman_active": false, "kinetic_energy": "O 69%, V 29%"}, {"frequency_cm-1": 408, "symmetry": "Bu (⊥ b)", "relative_intensity": 41, "raman_active": false, "kinetic_energy": "O 66%, V 18%, Ga 16%", "motion": "stretches Ga–O"}, {"frequency_cm-1": 408, "symmetry": "Bg", "relative_intensity": null, "raman_active": true, "kinetic_energy": "O 100%"}, {"frequency_cm-1": 415, "symmetry": "Au (∥ b)", "relative_intensity": 27, "raman_active": false, "kinetic_energy": "O 71%, V 26%"}, {"frequency_cm-1": 434, "symmetry": "Bu (⊥ b)", "relative_intensity": 31, "raman_active": false, "kinetic_energy": "O 48%, V 40%"}, {"frequency_cm-1": 435, "symmetry": "Au (∥ b)", "relative_intensity": 2, "raman_active": false, "kinetic_energy": "O 86%"}, {"frequency_cm-1": 442, "symmetry": "Ag", "relative_intensity": null, "raman_active": true, "kinetic_energy": "O 96%", "motion": "stretches Zn–O"}, {"frequency_cm-1": 462, "symmetry": "Bg", "relative_intensity": null, "raman_active": true, "kinetic_energy": "O 96%", "motion": "stretches Zn–O"}, {"frequency_cm-1": 478, "symmetry": "Bu (⊥ b)", "relative_intensity": 43, "raman_active": false, "kinetic_energy": "V 48%, O 46%"}, {"frequency_cm-1": 488, "symmetry": "Ag", "relative_intensity": null, "raman_active": true, "kinetic_energy": "O 97%", "motion": "stretches Zn–O"}, {"frequency_cm-1": 515, "symmetry": "Bu (⊥ b)", "relative_intensity": 0, "raman_active": false, "kinetic_energy": "O 98%", "motion": "stretches Ga–O"}, {"frequency_cm-1": 518, "symmetry": "Au (∥ b)", "relative_intensity": 0, "raman_active": false, "kinetic_energy": "O 99%", "motion": "stretches Ga–O"}, {"frequency_cm-1": 548, "symmetry": "Au (∥ b)", "relative_intensity": 18, "raman_active": false, "kinetic_energy": "O 82%", "motion": "stretches Zn–O"}, {"frequency_cm-1": 568, "symmetry": "Bu (⊥ b)", "relative_intensity": 26, "raman_active": false, "kinetic_energy": "O 78%, V 18%", "motion": "stretches Zn–O"}, {"frequency_cm-1": 580, "symmetry": "Ag", "relative_intensity": null, "raman_active": true, "kinetic_energy": "O 99%", "motion": "stretches Ga–O"}, {"frequency_cm-1": 590, "symmetry": "Bg", "relative_intensity": null, "raman_active": true, "kinetic_energy": "O 99%"}, {"frequency_cm-1": 591, "symmetry": "Bu (⊥ b)", "relative_intensity": 18, "raman_active": false, "kinetic_energy": "O 81%, V 16%", "motion": "stretches Zn–O"}, {"frequency_cm-1": 605, "symmetry": "Ag", "relative_intensity": null, "raman_active": true, "kinetic_energy": "O 99%"}, {"frequency_cm-1": 661, "symmetry": "Bu (⊥ b)", "relative_intensity": 0, "raman_active": false, "kinetic_energy": "O 97%", "motion": "stretches Zn–O and Ga–O"}, {"frequency_cm-1": 683, "symmetry": "Ag", "relative_intensity": null, "raman_active": true, "kinetic_energy": "O 100%", "motion": "stretches Zn–O"}]}, "structure": {"cell": {"a": 10.323, "b": 5.893, "c": 5.875, "beta": 124.44}, "sites": [["Zn", "4i", 0.3759, 0, 0.6259], ["Ga", "2a", 0, 0, 0], ["Ga", "2c", 0, 0, 0.5], ["V", "4e", 0.25, 0.25, 0], ["O", "4i", 0.2347, 0, 0.7538], ["O", "4i", 0.2376, 0, 0.2171], ["O", "8j", 0.0087, 0.2259, 0.7594]], "relaxed_in": "r²SCAN+U (U = 1 eV on V)", "starting_structure": "a calculated one from the Alexandria database"}, "ground_state": {"method": "r²SCAN+U", "program": "dft", "energy_above_hull_meV_per_atom": 16, "magnetic_order": "antiferromagnetic"}, "notes_on_the_results": {"notes": ["The Born charges, as means over directions and each element's atoms, are 2.30 for Zn, 3.12 for Ga, 3.20 for V and −2.16 for O. A line's dipole needn't follow from the mean Born charges, since their principal values run from 2.59 to 3.95 for Ga and from 2.54 to 4.33 for V.", "The remaining notes are on the crystal's structure and ground state.", "The crystal's structure is within 0.1 Å of space group Imma.", "The crystal's relaxation began in space group Imma with 14 atoms in the primitive cell, and didn't keep that symmetry."]}, "run_times": {"this_property": ["r²SCAN+U finite-difference Γ-point phonons with their ground state (28 atoms, 72 k-points, spin-polarised): 34 min on 16 vCPUs (Intel Xeon).", "r²SCAN+U single point with Berry-phase polarisation, 26 runs (28 atoms, 245 k-points, spin-polarised): 39 s to 9.9 min each on 16 vCPUs, summing to 97 min.", "HSE06 single point (28 atoms, 36 k-points, spin-polarised): 10 min on 16 vCPUs (AMD EPYC).", "HSE06 DFPT permittivity and Born charges with their ground state (28 atoms, 36 k-points, further k-points of its own for the field's response, spin-polarised): 15 min on 32 vCPUs (Intel Xeon).", "Together these used 46 vCPU-hours."]}}